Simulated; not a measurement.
{"title": "On chlorinated monoclinic HfO₂(-111), with 9.2 Cl per nm², one Hf atom takes 3 SCH₃ in exchange for the surface's halide", "sort": "ligand exchange", "process": "A model of a step in thermal atomic layer etching. Materials and reagents are varied systematically, so this pair needn't be a known or workable etch.", "surface": "chlorinated monoclinic HfO₂(-111), with 9.2 Cl per nm². The reacting atom is one of the top Hf atoms, chosen for its bonds to Cl. As prepared it has 4 O and 3 Cl as neighbours, of which no Cl is terminal. But the starting surface here is a rebuilt form that a search found, 0.76 eV below the prepared one in r²SCAN+rVV10, in which the Hf atom has already come out onto the surface, 3.2 Å from its site, and has 5 Cl and 1 O as neighbours. Some O and Cl have also changed sites.", "notation": "Each energy is that of its equation's right side less the left, so it's negative where energy is released. What isn't in square brackets is a gas.", "series": [{"series": "On chlorinated monoclinic HfO₂(-111), with 9.2 Cl per nm², one Hf atom takes 3 of an anionic ligand in exchange for the surface's halide", "what_changes": "the ligand", "here": "SCH₃"}, {"series": "On chlorinated monoclinic HfO₂(-111), with 9.2 Cl per nm², one Hf atom takes one SCH₃ after another", "what_changes": "their number", "here": 3}], "method": {"slab": "The slab was cut from the bulk crystal, with 3 trilayers, of which the lowest is held. Some of the top layer's O were each exchanged for two Cl, at places that were sought with the learned potential PET-MAD and ranked in r²SCAN+rVV10. Its back has the same ending, which is held too. For this record DFT relaxed all but the 42 held atoms of the slab's 120 (Hf₃₆O₆₀Cl₂₄), in a periodic cell of 11.87 by 12.09 Å at 114° (1.31 nm²) that is 30 Å high.", "dft": "Plane-wave PAW DFT in our DFT code, with a cutoff of 570 eV (around which the plane waves fade out), the Γ point alone, Gaussian smearing of 0.02 eV and a dipole correction. Each gas is one molecule in a box, at the same cutoff. Structures were converged on r²SCAN+rVV10's own forces, to 0.03 eV/Å unless a doubt says otherwise, by our optimiser, in which a learned potential only chooses the next point. Each energy is then a single point with a search for lower electronic states, magnetic ones included. The values in HSE06-D3(BJ), rev-vdW-DF2, RPBE and ωB97M-V are such single points on r²SCAN+rVV10's structures, and not those methods' own minima or saddles. RPBE has no dispersion term, so can put a state that dispersion binds, as it does a large adsorbed molecule, far too high.", "search": "Each changed surface was searched with the potential PET-MAD-S 1.6, learned from r²SCAN without spin, with D3(BJ) added, in 288 to 528 relaxations from random starts, short hot dynamics, ligands placed anew and hops of anions. Only forms in which every ligand is whole and bonded to the reacting atom, and no other metal atom has moved by over 1.6 Å, were counted. Those counts include a deeper search, from new starts and with more moves of anions, for the starting surface, the surface with 2 SCH₃ on its Hf atom and 2 Cl fewer, the surface with 3 SCH₃ on its Hf atom and 3 Cl fewer and the surface without its Hf atom and 4 Cl. The prepared surface stays the start unless DFT puts another form over 0.1 eV lower. The vacancy was also searched without the limit on moves, which gained 0.1 eV at most. More starts were then made from these states' forms and their relatives' (with other ligands, or more or fewer, on this slab or a like one), and most were first relaxed and ranked with a second learned potential. Such a start led DFT to the given form of [the starting surface], [the surface with 2 SCH₃ on its Hf atom and 2 Cl fewer] and [the surface with 3 SCH₃ on its Hf atom and 3 Cl fewer]. This record's counts and times leave out that ranking, and the starts that weren't kept. Molecules' shapes and spins were searched with the learned potential OrbMol-v2. DFT relaxed the lowest one or few of each, and its own lowest is given. A lower form may exist."}, "known_errors": ["This sort missed our check against the temperatures at which chlorosilanes and TiCl₄ begin to etch fluoride powders, which tests only an order. Over 17 cases, the energy of an atom's whole removal from one flat face in r²SCAN+rVV10 put 28 of 38 like pairs (74%) in the measured order, where the mark was 75% and chance gives 50%. Those cases rest on seven slabs, and no other ligand or sort of surface was tested.", "A search with twice the effort and another seed led DFT to a form of one of the changed surfaces over 0.1 eV lower in 11 of 46 repeated cases (by up to 1.33 eV). Those repeats were made without any deeper search. On halides, slabs with 1.5 to 2.1 times the atoms changed 12 cases' energies by 0.076 eV on average (2.1% of their mean size), and by at most 0.22. VASP, on the same structures and where it found the same total moments, changed 26 cases' energies by 0.035 eV on average (1.3% of their mean size), and by at most 0.18. A finer k-mesh changed 24 cases' energies by 0.007 eV on average (0.2% of their mean size), and by at most 0.08.", "With two or more ligands on the atom, one search alone can miss a far lower form. ", "Molecules and crystals passed our check of the changes between like cases, against measured or tabulated enthalpies, which include the vibrations that these energies lack. r²SCAN+rVV10's mean errors, with their shares of the enthalpies' mean size, were 0.17 eV (5%) for 19 sublimations of halides, 0.10 eV (9%) for 13 gaseous dimers and adducts, 0.31 eV (33%) for 9 gas reactions that each exchange two to four F for Cl (half of it from InF₃ alone) and 0.33 eV (35%) for 4 reactions that form gaseous acetylacetonates. In the first two groups its values mostly lie above the enthalpies. On r²SCAN+rVV10's structures the four shares were 4, 8, 50 and 52% in HSE06-D3(BJ); 11, 10, 39 and 46% in rev-vdW-DF2; 43, 42, 41 and 53% in RPBE; 4, 5, 35 and 24% in ωB97M-V.", "Energies are electronic ones, extrapolated to no smearing, with no zero-point, thermal or entropy terms and no spin–orbit coupling. They hold for this slab and coverage, and the slab's size wasn't varied for this case.", "These are differences between minima. No barrier was calculated, nor any decomposition of the ligands, and each gas is the one written molecule, though some would condense or form larger ones."], "doubts": ["Its Cl are crowded, as close as about 3 Å, so taking one off also releases strain."], "values": [{"quantity": "energy to take up the last ligand from its acid", "definition": "[the surface with 2 SCH₃ on its Hf atom and 2 Cl fewer] + CH₃SH → [the surface with 3 SCH₃ on its Hf atom and 3 Cl fewer] + HCl", "eV": {"r²SCAN+rVV10": 0.32, "HSE06-D3(BJ)": 0.2, "rev-vdW-DF2": 0.28, "RPBE": 0.59, "ωB97M-V": 0.32}, "agreement": "The 4 methods with dispersion agree on the sign, and span 0.12 eV, or 38% of r²SCAN+rVV10's value. RPBE, without dispersion, has the same sign as r²SCAN+rVV10."}, {"quantity": "energy for the atom to leave with its ligands", "definition": "[the surface with 3 SCH₃ on its Hf atom and 3 Cl fewer] → [the surface without its Hf atom and 4 Cl] + HfCl(SCH₃)₃", "eV": {"r²SCAN+rVV10": 3.34, "HSE06-D3(BJ)": 3.91, "rev-vdW-DF2": 2.87, "ωB97M-V": 3.69}}, {"quantity": "energy for the atom to leave as its plain halide", "definition": "[the starting surface] → [the surface without its Hf atom and 4 Cl] + HfCl₄", "eV": {"r²SCAN+rVV10": 2.27, "HSE06-D3(BJ)": 2.53, "rev-vdW-DF2": 1.85, "RPBE": 0.02, "ωB97M-V": 2.51}, "agreement": "The 4 methods with dispersion agree on the sign, and span 0.68 eV, or 30% of r²SCAN+rVV10's value."}, {"quantity": "energy of the whole removal from this site", "definition": "[the starting surface] + 3 CH₃SH → [the surface without its Hf atom and 4 Cl] + HfCl(SCH₃)₃ + 3 HCl", "eV": {"r²SCAN+rVV10": 4.31, "HSE06-D3(BJ)": 4.5, "rev-vdW-DF2": 3.81, "RPBE": 2.23, "ωB97M-V": 4.64}, "agreement": "The 4 methods with dispersion agree on the sign, and span 0.83 eV, or 19% of r²SCAN+rVV10's value. RPBE, without dispersion, has the same sign as r²SCAN+rVV10."}], "notes": ["With 2 SCH₃, 1 of the surface's own O has changed site. That state's energy includes this, on which the methods can differ much.", "With 2 SCH₃, the Hf atom has moved 3.3 Å from its place in the rebuilt surface.", "With 3 SCH₃, 1 of the surface's own O has changed site. That state's energy includes this, on which the methods can differ much.", "With 3 SCH₃, the Hf atom has moved 3.3 Å from its place in the rebuilt surface.", "With 3 SCH₃, a ligand is mainly bonded to a neighbouring Hf atom.", "Around the vacancy, 1 of the surface's own O has changed site. That state's energy includes this, on which the methods can differ much."], "states": {"about": "All of these are r²SCAN+rVV10's, unless a key names another method. An atom's number is its place in the cell, and a bonded neighbour is any atom within about 1.3 times the sum of the covalent radii. A slab's gap and edges are those of the whole thin slab at its k-points, surface states and underside included, so they aren't the material's own. Where a molecule has no bound empty level, its LUMO is a state of its box. The dipole is the whole cell's, and is positive where its positive end is on top. Numbers differ from state to state. Positions are those of the reacting atom, its ligands and their bonded neighbours, or of the atoms around a vacancy, with the vacuum along +z.", "each": [{"state": "the starting surface", "formula": "Hf₃₆O₆₀Cl₂₄", "other_starts_relaxed_by_dft_lie_higher_by_eV": [0.72, 0.72, 0.75, 0.76], "bonded_neighbours_Å": {"Hf107": "O104 2.06, Cl109 2.29, Cl110 2.34, Cl120 2.50, Cl114 2.52, Cl116 2.86"}, "bonds_that_tie_it_to_the_surface_Å": {"Hf107": [2.06, 2.5, 2.52, 2.86]}, "bader_charges_e": {"Hf107": 2.5}, "gap_eV": {"r²SCAN+rVV10": 3.55, "HSE06-D3(BJ)": 4.51}, "band_edges_from_the_vacuum_eV": {"r²SCAN+rVV10": {"highest_filled": -7.9, "lowest_empty": -4.36}, "HSE06-D3(BJ)": {"highest_filled": -8.5, "lowest_empty": -4.0}}, "dipole_e_Å": -0.1, "positions_Å": "O104 6.71 9.08 15.71; Hf107 6.29 8.54 17.65; Cl109 7.94 8.76 19.23; Cl110 4.61 7.65 19.00; Cl114 7.03 6.25 16.92; Cl116 3.93 8.69 16.04; Cl120 5.54 10.93 17.63"}, {"state": "the surface with 2 SCH₃ on its Hf atom and 2 Cl fewer", "formula": "Hf₃₆C₂H₆S₂O₆₀Cl₂₂", "other_starts_relaxed_by_dft_lie_higher_by_eV": [0.51, 0.51, 0.69, 1.06, 1.13, 1.15, 1.18], "bonded_neighbours_Å": {"Hf107": "O97 2.00, Cl115 2.37, Cl117 2.41, Cl110 2.48, S119 2.51, S124 2.96"}, "bonds_that_tie_it_to_the_surface_Å": {"Hf107": [2.0, 2.41, 2.48]}, "ligands'_bonds_to_metal_atoms_Å": ["SCH₃: S119–Hf89 2.63, S119–Hf107 2.51", "SCH₃: S124–Hf88 2.61, S124–Hf101 2.86, S124–Hf107 2.96"], "rise_from_its_starting_place_Å": -0.44, "bader_charges_e": {"Hf107": 2.47, "S119": -0.66, "S124": -0.67, "sum over the ligands": -1.08}, "gap_eV": {"r²SCAN+rVV10": 3.34, "HSE06-D3(BJ)": 4.22}, "dipole_e_Å": 0.43}, {"state": "the surface with 3 SCH₃ on its Hf atom and 3 Cl fewer", "formula": "Hf₃₆C₃H₉S₃O₆₀Cl₂₁", "other_starts_relaxed_by_dft_lie_higher_by_eV": [0.55, 0.55, 0.74, 1.44, 1.51, 1.52, 1.55], "bonded_neighbours_Å": {"Hf107": "O97 2.02, Cl115 2.38, Cl110 2.48, S128 2.47, S118 2.49, S123 2.99"}, "bonds_that_tie_it_to_the_surface_Å": {"Hf107": [2.02, 2.48]}, "ligands'_bonds_to_metal_atoms_Å": ["SCH₃: S118–Hf89 2.63, S118–Hf107 2.49", "SCH₃: S123–Hf88 2.59, S123–Hf101 2.83, S123–Hf107 2.99", "SCH₃: S128–Hf100 2.83, S128–Hf107 2.47"], "rise_from_its_starting_place_Å": -0.43, "bader_charges_e": {"Hf107": 2.41, "S118": -0.65, "S123": -0.67, "S128": -0.61, "sum over the ligands": -1.59}, "gap_eV": {"r²SCAN+rVV10": 3.34, "HSE06-D3(BJ)": 4.18}, "band_edges_from_the_vacuum_eV": {"r²SCAN+rVV10": {"highest_filled": -6.78, "lowest_empty": -3.45}, "HSE06-D3(BJ)": {"highest_filled": -7.29, "lowest_empty": -3.1}}, "dipole_e_Å": 0.6, "positions_Å": "Hf88 2.08 9.03 14.40; Hf89 7.85 5.36 14.53; O97 3.94 5.27 15.34; Hf100 4.52 3.30 14.85; Hf101 5.26 10.66 14.81; Hf107 4.37 5.85 17.22; Cl110 1.89 5.79 17.31; Cl115 4.46 6.81 19.40; S118 6.82 6.09 16.84; C119 7.72 5.77 18.38; H120 7.30 4.89 18.86; H121 8.76 5.62 18.12; H122 7.61 6.65 19.01; S123 3.89 8.63 16.21; C124 3.83 9.67 17.72; H125 3.65 10.71 17.47; H126 4.79 9.55 18.23; H127 3.03 9.31 18.36; S128 4.92 3.48 17.65; C129 3.50 2.74 18.54; H130 3.57 3.04 19.58; H131 2.56 3.06 18.12; H132 3.59 1.66 18.45"}, {"state": "CH₃SH", "formula": "CH₄S", "bonded_neighbours_Å": {"H1": "S2 1.34"}, "bader_charges_e": {"H1": -0.06, "S2": 0.02}}, {"state": "HCl", "formula": "HCl", "bonded_neighbours_Å": {"H1": "Cl2 1.28"}, "bader_charges_e": {"H1": 0.29, "Cl2": -0.29}}, {"state": "the surface without its Hf atom and 4 Cl", "formula": "Hf₃₅O₆₀Cl₂₀", "other_starts_relaxed_by_dft_lie_higher_by_eV": [0.0, 0.34, 0.34, 0.5], "bonded_neighbours_Å": {"Cl115": "Hf94 2.48, Hf101 2.60", "O104": "Hf88 1.93, Hf101 1.98", "Hf101": "O104 1.98, O98 1.98, O77 2.00, O93 2.15, O87 2.29, Cl115 2.60", "Hf94": "O99 2.06, O85 2.11, O82 2.12, O93 2.16, O73 2.22, Cl115 2.48, Cl111 2.68", "Cl108": "Hf59 2.53, Hf89 2.55", "Cl109": "Hf95 2.54, Hf100 2.62", "Hf89": "O105 2.04, O80 2.05, O85 2.20, O83 2.25, O71 2.34, Cl114 2.38, Cl108 2.55", "Hf88": "O104 1.93, O84 2.08, O92 2.14, O79 2.20, O72 2.24, O87 2.26, Cl113 2.69"}, "gap_eV": {"r²SCAN+rVV10": 3.48, "HSE06-D3(BJ)": 4.45}, "dipole_e_Å": 0.34, "positions_Å": "Hf88 2.24 9.04 14.48; Hf89 7.80 5.41 14.71; Hf94 8.46 9.37 14.71; Hf101 5.12 10.62 14.81; O104 3.85 9.27 15.52; Cl108 5.81 6.82 13.96; Cl109 3.71 5.14 16.27; Cl115 6.57 9.03 16.29"}, {"state": "HfCl(SCH₃)₃", "formula": "HfC₃H₉S₃Cl", "other_starts_relaxed_by_dft_lie_higher_by_eV": [0.1], "bonded_neighbours_Å": {"Hf1": "Cl2 2.35, S3 2.38, S13 2.38, S8 2.38"}, "bader_charges_e": {"Hf1": 2.17, "Cl2": -0.66, "S3": -0.54, "S8": -0.54, "S13": -0.54}, "homo_lumo_gap_eV": {"r²SCAN+rVV10": 4.23, "HSE06-D3(BJ)": 5.04}, "positions_Å": "Hf1 8.99 8.99 10.07; Cl2 7.78 7.04 9.55; S3 8.56 10.73 8.50; C4 8.93 9.63 7.08; H5 8.02 9.43 6.53; H6 9.65 10.13 6.44; H7 9.37 8.67 7.38; S8 11.34 8.59 10.06; C9 11.17 7.14 11.18; H10 11.40 6.24 10.63; H11 11.86 7.27 12.01; H12 10.16 7.05 11.60; S13 8.42 9.82 12.22; C14 6.63 9.78 11.84; H15 6.42 9.58 10.78; H16 6.21 10.76 12.07; H17 6.15 9.01 12.43"}, {"state": "HfCl₄", "formula": "HfCl₄", "bonded_neighbours_Å": {"Hf1": "Cl5 2.30, Cl4 2.30, Cl2 2.30, Cl3 2.30"}, "bader_charges_e": {"Hf1": 2.39, "Cl5": -0.6}}]}, "run_times": ["r²SCAN+rVV10 relaxation in our DFT code, with the learned potential PET-MAD choosing the steps, 33 runs (115 to 132 atoms): 49 to 739 s each on 16 vCPUs (AMD EPYC, AMD EPYC 9755, Intel Xeon).", "r²SCAN+rVV10 single point in our DFT code, with a search for lower electronic states, 33 runs (115 to 132 atoms): 109 to 629 s each on 16 vCPUs (AMD EPYC, AMD EPYC 9755, Intel Xeon, Intel Xeon 6975P-C).", "search for low forms with the learned potential PET-MAD and D3(BJ), 8 runs (115 to 132 atoms): 1,262 to 3,510 s each on 16 vCPUs (AMD EPYC, Intel Xeon).", "search for low forms with the learned potential PET-MAD and D3(BJ), 3 runs (115 to 120 atoms): 1,703 to 2,134 s each on 32 vCPUs (AMD EPYC, Intel Xeon).", "rev-vdW-DF2 single point in our DFT code, with a search for lower electronic states, 5 runs (115 to 132 atoms): 59 to 273 s each on 16 vCPUs (AMD EPYC, AMD EPYC 9755).", "RPBE single point in our DFT code, with a search for lower electronic states, 5 runs (115 to 132 atoms): 42 to 155 s each on 16 vCPUs (AMD EPYC, AMD EPYC 9755).", "HSE06-D3(BJ) single point in our DFT code, with a search for lower electronic states, 3 runs (120 to 132 atoms): 22 to 30 s each on one H100.", "ωB97M-V single point in our DFT code, with a search for lower electronic states, 3 runs (120 to 132 atoms): 72 to 77 s each on one H100.", "search for a molecule's low forms with the learned potential OrbMol-v2, 4 runs (2 to 17 atoms): 9 to 91 s each on 8 vCPUs (AMD EPYC, Intel Xeon).", "r²SCAN+rVV10 relaxation of a molecule in our DFT code, with the learned potential OrbMol-v2 choosing the steps, 5 runs (2 to 17 atoms): 13 to 223 s each on 16 vCPUs (AMD EPYC, Intel Xeon).", "r²SCAN+rVV10 single point of a molecule in our DFT code, with a search for lower electronic states, 3 runs (2 to 6 atoms): 37 to 41 s each on 8 vCPUs (AMD EPYC).", "rev-vdW-DF2 single point of a molecule in our DFT code, with a search for lower electronic states, 3 runs (2 to 6 atoms): 21 to 25 s each on 8 vCPUs (AMD EPYC).", "RPBE single point of a molecule in our DFT code, with a search for lower electronic states, 3 runs (2 to 6 atoms): 9 to 13 s each on 8 vCPUs (AMD EPYC).", "HSE06-D3(BJ) single point of a molecule in our DFT code, with a search for lower electronic states, 2 runs (2 to 6 atoms): 17 to 25 s each on 8 vCPUs (AMD EPYC).", "ωB97M-V single point of a molecule in our DFT code, with a search for lower electronic states, 2 runs (2 to 6 atoms): 60 to 85 s each on 8 vCPUs (AMD EPYC).", "HSE06-D3(BJ) single point in our DFT code, with a search for lower electronic states (115 atoms): 23 s on one H200.", "ωB97M-V single point in our DFT code, with a search for lower electronic states (115 atoms): 60 s on one H200.", "r²SCAN+rVV10 single point of a molecule in our DFT code, with a search for lower electronic states, 2 runs (17 atoms): 100 to 189 s each on 16 vCPUs (Intel Xeon).", "rev-vdW-DF2 single point of a molecule in our DFT code, with a search for lower electronic states (17 atoms): 41 s on 16 vCPUs (Intel Xeon 6975P-C).", "RPBE single point of a molecule in our DFT code, with a search for lower electronic states (17 atoms): 47 s on 16 vCPUs (Intel Xeon).", "HSE06-D3(BJ) single point of a molecule in our DFT code, with a search for lower electronic states, 2 runs (5 to 17 atoms): 11 to 12 s each on one H100.", "ωB97M-V single point of a molecule in our DFT code, with a search for lower electronic states (17 atoms): 39 s on one H100.", "ωB97M-V single point of a molecule in our DFT code, with a search for lower electronic states (5 atoms): 16 s on one H200.", "HSE06-D3(BJ) single point in our DFT code, with a search for lower electronic states (115 atoms): 547 s on 16 vCPUs (AMD EPYC).", "ωB97M-V single point in our DFT code, with a search for lower electronic states (115 atoms): 2,744 s on 16 vCPUs (AMD EPYC)."]}